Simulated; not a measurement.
{"formula": "Ca4LaO(BO3)3", "space_group": "Cm", "property": "relaxed structure and ground state", "method": {"name": "r²SCANh", "program": "dft", "in_general": "The crystal is relaxed with density functional theory in a plane-wave PAW code, using r²SCANh, a hybrid of r²SCAN with a tenth of exact exchange, with spin. DFT starts from a learned potential's guess (PET-MAD or PET-OMat) where that lies near the starting structure, and from the starting structure too where the guess goes far. A few collinear magnetic orders are tried wherever a moment survives, and the relaxation keeps the starting symmetry unless such an order lowers it. All this is at 0 K, for perfectly ordered crystals, without zero-point energy, spin–orbit coupling, a Hubbard U or long-range dispersion forces. Here r²SCAN relaxes each crystal first and searches its magnetic orders. r²SCANh then relaxes it again on a coarser k-mesh, and its energy is corrected to the usual mesh by the change that r²SCAN shows between the two. That leaves an error of about 2 meV per atom in an insulator, and up to 20 in a metal. Where both functionals give a crystal no moments and a gap of over 0.15 eV, and r²SCAN shows that the coarser mesh displaces its structure, that is corrected in the same way."}, "values": {"volume_Å3_per_atom": 12.87, "density_g_per_cm3": 3.53, "formation_energy_eV_per_atom": -3.233, "band_gap_eV": 5.82, "least_direct_gap_eV": 5.82, "magnetic_order": "none"}, "structure": {"cell": {"a": 8.138, "b": 16.023, "c": 3.624, "beta": 101.41}, "sites": [["Ca", "4b", 0, 0.1144, 0], ["Ca", "4b", 0.1288, 0.3186, 0.3383], ["La", "2a", 0.3533, 0, 0.6654], ["B", "2a", 0.7412, 0, 0.3765], ["B", "4b", 0.3128, 0.1959, 0.7575], ["O", "2a", 0.1737, 0, 0.0822], ["O", "2a", 0.5685, 0, 0.2793], ["O", "4b", 0.1603, 0.1688, 0.5588], ["O", "4b", 0.3219, 0.2706, 0.9444], ["O", "4b", 0.3259, 0.4253, 0.4247], ["O", "4b", 0.4552, 0.1485, 0.7634]], "relaxed_in": "r²SCANh", "starting_structure": "a measured one from the Crystallography Open Database", "before_relaxation": {"space_group": "Cm", "cell": {"a": 8.183, "b": 16.11, "c": 3.623, "beta": 101.36}, "sites": [["Ca", "4b", 0, 0.1138, 0], ["Ca", "4b", 0.124, 0.32, 0.3307], ["La", "2a", 0.3505, 0, 0.6651], ["B", "2a", 0.7419, 0, 0.3761], ["B", "4b", 0.3127, 0.1954, 0.7531], ["O", "2a", 0.1752, 0, 0.0811], ["O", "2a", 0.5707, 0, 0.2791], ["O", "4b", 0.1591, 0.1699, 0.5582], ["O", "4b", 0.3238, 0.2703, 0.9421], ["O", "4b", 0.3274, 0.4256, 0.4252], ["O", "4b", 0.454, 0.1478, 0.7587]]}}, "measured": ["Measured at an unlisted temperature: a = 8.183 Å, b = 16.110 Å, c = 3.623 Å and β = 101.36° (Zhurnal Neorganicheskoi Khimii 48, 5, 2003; COD 1510887). The relaxed volume is 1.1% smaller. In the measured cell, the relaxed fractional coordinates put every atom within 0.05 Å of its measured place."], "notes_on_the_results": {"notes": ["Relaxed Ca₄LaO(BO₃)₃: space group Cm, 18 atoms in the primitive cell, 12.87 Å³ per atom, 3.53 g/cm³", "Neighbours: Ca1 has 6 O at 2.30 to 2.42 Å [CaO₆ octahedron, angles 80 to 100°]. Ca2 has 8 O (6 at 2.32 to 2.55 and 2 at 2.95 to 2.99 Å). La has 6 O at 2.30 to 2.54 Å [LaO₆ octahedron, uneven bonds, angles 74 to 105°; 2 more O at 3.11 Å]. B1 and B2 have 3 O at 1.37 to 1.38 Å. O1 has 2 Ca at 2.30 Å and 2 La at 2.30 and 2.32 Å. O2 has 1 B at 1.38 Å, 2 La at 2.45 and 2.54 Å and 2 Ca at 2.95 Å. O3 and O5 have 1 B at 1.37 to 1.38 Å and 3 Ca at 2.32 to 2.53 Å. O4 has 1 B at 1.37 Å and 4 Ca (3 at 2.33 to 2.55 and 1 at 2.99 Å). O6 has 1 B at 1.38 Å, 2 Ca at 2.33 and 2.35 Å and 1 La at 2.52 Å. The shortest Ca–B distance is 2.74 Å, Ca–Ca 3.58 Å, La–La 3.62 Å and Ca–La 3.80 Å.", "Formation energy: −3.233 eV per atom, from fcc Ca (space group Fm-3m), double hcp La (space group P6_3/mmc), α-rhombohedral B (space group R-3m) and O₂ molecules.", "Magnetism: no moments.", "r²SCAN had relaxed the crystal to 12.92 Å³ per atom.", "Band gap (r²SCANh): 5.82 eV, direct, at Γ. On this structure r²SCAN's gap is 4.96 eV, and direct."]}, "run_times": {"this_calculation": ["r²SCAN single point, 2 runs (18 atoms): 9 s (15 k-points) and 32 s (48 k-points, spin-polarised) on 4 vCPUs (Intel Xeon).", "r²SCAN single point, 2 runs (18 atoms, 192 k-points): 8 to 10 s each on 16 vCPUs (AMD EPYC).", "r²SCAN relaxation (18 atoms, 48 k-points, 6 steps): 7 s on 16 vCPUs (AMD EPYC).", "r²SCANh relaxation (18 atoms, 15 k-points, 5 steps): 24 s on 16 vCPUs (AMD EPYC).", "r²SCAN single point with band energies (18 atoms, 48 k-points, bands at 94 k-points): 19 s on 16 vCPUs (Intel Xeon).", "r²SCAN single point with band energies (18 atoms, 48 k-points, bands at 5 k-points): 25 s on 4 vCPUs (Intel Xeon).", "r²SCANh single point (18 atoms, 24 k-points): 14 s on 16 vCPUs (Intel Xeon).", "Together these used 26 vCPU-minutes."]}}